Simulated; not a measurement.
{"series": "Core levels of the products of the adsorption of MoO2Cl2 on bare oxides", "what_changes": "the oxide", "about": "These values are gathered from the members' own records, and the series may have further members that aren't given here. A pair of members is compared in the methods that have both. The methods disagree on it if two put it in opposite orders, each by more than any stated margin, and it's otherwise too close to tell if one is within that margin. Signs are counted likewise. A percentage is null where the mean size is within the margin. Agreement between methods doesn't show that they're right.", "quantities": [{"quantity": "Mo 3d5/2 binding energy from the clean face's vacuum level, in eV", "methods_and_checks": ["Plane-wave PAW DFT in VASP 6.6.1, as the difference of total energies with and without a core hole, corrected on a surface for the hole's periodic images. Each functional takes the same structure, which r²SCAN+rVV10 in our DFT code relaxed, mostly from a learned potential's proposal. Each element's binding energies are tied to one measured line, so the functionals' agreement on their size shows little, and it's their changes between members that test them. The runs have a frozen core, and on our test molecules r²SCAN's 2p shifts of Al, Si, P and S were on average 6 to 7% larger than all-electron PySCF's, by up to 0.6 eV, and some metals' were off by as large a share or more. A small shift whose initial- and final-state parts nearly cancel can be off by a larger one. A member with unlike atoms of an element gives the sort that its note names. Unless the quantity names an element, that atom can be of another element from one member to the next, as the one that binds comes first. Outside metals each face has its own zero, its vacuum level, so a change of binding energy between faces includes that of their potentials, and spectra wouldn't show it as it stands. Members can differ in their site and coverage, and their own records have the known errors."], "members": [{"member": "bare wurtzite ZnO(10-10)", "note": "3d5/2 of Mo in ClMoO2, bonded to 2 O and Cl, and to 2 O of the surface; its own record has a doubt; its sort is unchecked against measurements. Its energy was slow to settle, probably as electrons drifted into a level that the hole pulls down, so every functional's value may include some or all of that transfer.", "r²SCAN": 237.18, "HSE06": 238.08, "PBEsol": 236.68}, {"member": "bare β-Ga₂O₃(010)", "note": "3d5/2 of Mo in ClMoO2, bonded to 2 O and Cl, and to 2 O of the surface; its own record has a doubt; its sort is unchecked against measurements. Its energy was slow to settle, probably as electrons drifted into a level that the hole pulls down, so every functional's value may include some or all of that transfer.", "r²SCAN": 238.34, "HSE06": 239.25, "PBEsol": 237.83}, {"member": "bare bixbyite Y₂O₃(111)", "note": "3d5/2 of Mo in ClMoO2, bonded to 2 O and Cl, and to 2 O of the surface; its own record has a doubt; its sort is unchecked against measurements. Its energy was slow to settle, probably as electrons drifted into a level that the hole pulls down, so every functional's value may include some or all of that transfer.", "r²SCAN": 236.73, "HSE06": 237.61, "PBEsol": 236.29}, {"member": "bare bixbyite In₂O₃(111)", "note": "3d5/2 of Mo in ClMoO2, bonded to 2 O and Cl, and to O of the surface; its own record has a doubt; its sort is unchecked against measurements. Its energy was slow to settle, probably as electrons drifted into a level that the hole pulls down, so every functional's value may include some or all of that transfer.", "r²SCAN": 237.78, "HSE06": 238.62, "PBEsol": 237.26}], "agreement": {"margin": 0.1, "all methods": {"on_each_member's_sign": {"agree": 4, "disagree": 0}, "on_each_pair's_order": {"agree": 6, "disagree": 0}}, "HSE06 against r²SCAN": {"on_each_member's_sign": {"agree": 4, "disagree": 0}, "on_each_pair's_order": {"agree": 6, "disagree": 0}, "mean_difference": 0.883, "mean_absolute_difference_as_percent_of_the_mean_size": 0.4, "mean_absolute_difference_in_changes_between_members_as_percent_of_their_mean_size": 4.2}, "PBEsol against r²SCAN": {"on_each_member's_sign": {"agree": 4, "disagree": 0}, "on_each_pair's_order": {"agree": 6, "disagree": 0}, "mean_difference": -0.492, "mean_absolute_difference_as_percent_of_the_mean_size": 0.2, "mean_absolute_difference_in_changes_between_members_as_percent_of_their_mean_size": 4.6}}}, {"quantity": "shift from free MoO2Cl2's Mo bonded to 2 O and 2 Cl, in eV", "methods_and_checks": ["Plane-wave PAW DFT in VASP 6.6.1, as the difference of total energies with and without a core hole, corrected on a surface for the hole's periodic images. Each functional takes the same structure, which r²SCAN+rVV10 in our DFT code relaxed, mostly from a learned potential's proposal. Each element's binding energies are tied to one measured line, so the functionals' agreement on their size shows little, and it's their changes between members that test them. The runs have a frozen core, and on our test molecules r²SCAN's 2p shifts of Al, Si, P and S were on average 6 to 7% larger than all-electron PySCF's, by up to 0.6 eV, and some metals' were off by as large a share or more. A small shift whose initial- and final-state parts nearly cancel can be off by a larger one. A member with unlike atoms of an element gives the sort that its note names. Unless the quantity names an element, that atom can be of another element from one member to the next, as the one that binds comes first. Outside metals each face has its own zero, its vacuum level, so a change of binding energy between faces includes that of their potentials, and spectra wouldn't show it as it stands. Members can differ in their site and coverage, and their own records have the known errors."], "members": [{"member": "bare wurtzite ZnO(10-10)", "note": "3d5/2 of Mo in ClMoO2, bonded to 2 O and Cl, and to 2 O of the surface; counted from free MoO2Cl2's Mo bonded to 2 O and 2 Cl; its own record has a doubt; its sort is unchecked against measurements. Its energy was slow to settle, probably as electrons drifted into a level that the hole pulls down, so every functional's value may include some or all of that transfer.", "r²SCAN": -2.44, "HSE06": -2.19, "PBEsol": -2.46}, {"member": "bare β-Ga₂O₃(010)", "note": "3d5/2 of Mo in ClMoO2, bonded to 2 O and Cl, and to 2 O of the surface; counted from free MoO2Cl2's Mo bonded to 2 O and 2 Cl; its own record has a doubt; its sort is unchecked against measurements. Its energy was slow to settle, probably as electrons drifted into a level that the hole pulls down, so every functional's value may include some or all of that transfer.", "r²SCAN": -1.28, "HSE06": -1.02, "PBEsol": -1.31}, {"member": "bare bixbyite Y₂O₃(111)", "note": "3d5/2 of Mo in ClMoO2, bonded to 2 O and Cl, and to 2 O of the surface; counted from free MoO2Cl2's Mo bonded to 2 O and 2 Cl; its own record has a doubt; its sort is unchecked against measurements. Its energy was slow to settle, probably as electrons drifted into a level that the hole pulls down, so every functional's value may include some or all of that transfer.", "r²SCAN": -2.89, "HSE06": -2.66, "PBEsol": -2.85}, {"member": "bare bixbyite In₂O₃(111)", "note": "3d5/2 of Mo in ClMoO2, bonded to 2 O and Cl, and to O of the surface; counted from free MoO2Cl2's Mo bonded to 2 O and 2 Cl; its own record has a doubt; its sort is unchecked against measurements. Its energy was slow to settle, probably as electrons drifted into a level that the hole pulls down, so every functional's value may include some or all of that transfer.", "r²SCAN": -1.84, "HSE06": -1.65, "PBEsol": -1.88}], "agreement": {"margin": 0.1, "all methods": {"on_each_member's_sign": {"agree": 4, "disagree": 0}, "on_each_pair's_order": {"agree": 6, "disagree": 0}}, "HSE06 against r²SCAN": {"on_each_member's_sign": {"agree": 4, "disagree": 0}, "on_each_pair's_order": {"agree": 6, "disagree": 0}, "mean_difference": 0.233, "mean_absolute_difference_as_percent_of_the_mean_size": 11.0, "mean_absolute_difference_in_changes_between_members_as_percent_of_their_mean_size": 4.2}, "PBEsol against r²SCAN": {"on_each_member's_sign": {"agree": 4, "disagree": 0}, "on_each_pair's_order": {"agree": 6, "disagree": 0}, "mean_difference": -0.0125, "mean_absolute_difference_as_percent_of_the_mean_size": 1.5, "mean_absolute_difference_in_changes_between_members_as_percent_of_their_mean_size": 4.6}}}, {"quantity": "Cl 2p3/2 binding energy from the clean face's vacuum level, in eV", "methods_and_checks": ["Plane-wave PAW DFT in VASP 6.6.1, as the difference of total energies with and without a core hole, corrected on a surface for the hole's periodic images. Each functional takes the same structure, which r²SCAN+rVV10 in our DFT code relaxed, mostly from a learned potential's proposal. Each element's binding energies are tied to one measured line, so the functionals' agreement on their size shows little, and it's their changes between members that test them. The runs have a frozen core, and on our test molecules r²SCAN's 2p shifts of Al, Si, P and S were on average 6 to 7% larger than all-electron PySCF's, by up to 0.6 eV, and some metals' were off by as large a share or more. A small shift whose initial- and final-state parts nearly cancel can be off by a larger one. A member with unlike atoms of an element gives the sort that its note names. Unless the quantity names an element, that atom can be of another element from one member to the next, as the one that binds comes first. Outside metals each face has its own zero, its vacuum level, so a change of binding energy between faces includes that of their potentials, and spectra wouldn't show it as it stands. Members can differ in their site and coverage, and their own records have the known errors."], "members": [{"member": "bare wurtzite ZnO(10-10)", "note": "2p3/2 of Cl, bonded to 2 Zn of the surface; its sort is unchecked against measurements", "r²SCAN": 203.62, "HSE06": 203.61, "PBEsol": 203.65}, {"member": "bare β-Ga₂O₃(010)", "note": "2p3/2 of Cl, bonded to 2 Ga of the surface; its sort is unchecked against measurements", "r²SCAN": 205.31, "HSE06": 205.33, "PBEsol": 205.29}, {"member": "bare bixbyite Y₂O₃(111)", "note": "2p3/2 of Cl, bonded to 3 Y of the surface; its sort is unchecked against measurements", "r²SCAN": 203.18, "HSE06": 203.17, "PBEsol": 203.23}, {"member": "bare bixbyite In₂O₃(111)", "note": "2p3/2 of Cl, bonded to 3 In of the surface; its sort is unchecked against measurements", "r²SCAN": 204.31, "HSE06": 204.31, "PBEsol": 204.3}], "agreement": {"margin": 0.1, "all methods": {"on_each_member's_sign": {"agree": 4, "disagree": 0}, "on_each_pair's_order": {"agree": 6, "disagree": 0}}, "HSE06 against r²SCAN": {"on_each_member's_sign": {"agree": 4, "disagree": 0}, "on_each_pair's_order": {"agree": 6, "disagree": 0}, "mean_difference": 0.0, "mean_absolute_difference_as_percent_of_the_mean_size": 0.0, "mean_absolute_difference_in_changes_between_members_as_percent_of_their_mean_size": 1.4}, "PBEsol against r²SCAN": {"on_each_member's_sign": {"agree": 4, "disagree": 0}, "on_each_pair's_order": {"agree": 6, "disagree": 0}, "mean_difference": 0.0125, "mean_absolute_difference_as_percent_of_the_mean_size": 0.0, "mean_absolute_difference_in_changes_between_members_as_percent_of_their_mean_size": 3.5}}}, {"quantity": "shift from free MoO2Cl2's Cl bonded to Mo, in eV", "methods_and_checks": ["Plane-wave PAW DFT in VASP 6.6.1, as the difference of total energies with and without a core hole, corrected on a surface for the hole's periodic images. Each functional takes the same structure, which r²SCAN+rVV10 in our DFT code relaxed, mostly from a learned potential's proposal. Each element's binding energies are tied to one measured line, so the functionals' agreement on their size shows little, and it's their changes between members that test them. The runs have a frozen core, and on our test molecules r²SCAN's 2p shifts of Al, Si, P and S were on average 6 to 7% larger than all-electron PySCF's, by up to 0.6 eV, and some metals' were off by as large a share or more. A small shift whose initial- and final-state parts nearly cancel can be off by a larger one. A member with unlike atoms of an element gives the sort that its note names. Unless the quantity names an element, that atom can be of another element from one member to the next, as the one that binds comes first. Outside metals each face has its own zero, its vacuum level, so a change of binding energy between faces includes that of their potentials, and spectra wouldn't show it as it stands. Members can differ in their site and coverage, and their own records have the known errors."], "members": [{"member": "bare wurtzite ZnO(10-10)", "note": "2p3/2 of Cl, bonded to 2 Zn of the surface; counted from free MoO2Cl2's Cl bonded to Mo; its sort is unchecked against measurements", "r²SCAN": -2.92, "HSE06": -2.98, "PBEsol": -2.92}, {"member": "bare β-Ga₂O₃(010)", "note": "2p3/2 of Cl, bonded to 2 Ga of the surface; counted from free MoO2Cl2's Cl bonded to Mo; its sort is unchecked against measurements", "r²SCAN": -1.23, "HSE06": -1.26, "PBEsol": -1.28}, {"member": "bare bixbyite Y₂O₃(111)", "note": "2p3/2 of Cl, bonded to 3 Y of the surface; counted from free MoO2Cl2's Cl bonded to Mo; its sort is unchecked against measurements", "r²SCAN": -3.36, "HSE06": -3.42, "PBEsol": -3.34}, {"member": "bare bixbyite In₂O₃(111)", "note": "2p3/2 of Cl, bonded to 3 In of the surface; counted from free MoO2Cl2's Cl bonded to Mo; its sort is unchecked against measurements", "r²SCAN": -2.23, "HSE06": -2.28, "PBEsol": -2.27}], "agreement": {"margin": 0.1, "all methods": {"on_each_member's_sign": {"agree": 4, "disagree": 0}, "on_each_pair's_order": {"agree": 6, "disagree": 0}}, "HSE06 against r²SCAN": {"on_each_member's_sign": {"agree": 4, "disagree": 0}, "on_each_pair's_order": {"agree": 6, "disagree": 0}, "mean_difference": -0.05, "mean_absolute_difference_as_percent_of_the_mean_size": 2.1, "mean_absolute_difference_in_changes_between_members_as_percent_of_their_mean_size": 1.4}, "PBEsol against r²SCAN": {"on_each_member's_sign": {"agree": 4, "disagree": 0}, "on_each_pair's_order": {"agree": 6, "disagree": 0}, "mean_difference": -0.0175, "mean_absolute_difference_as_percent_of_the_mean_size": 1.1, "mean_absolute_difference_in_changes_between_members_as_percent_of_their_mean_size": 3.5}}}, {"quantity": "O 1s binding energy from the clean face's vacuum level, in eV", "methods_and_checks": ["Plane-wave PAW DFT in VASP 6.6.1, as the difference of total energies with and without a core hole, corrected on a surface for the hole's periodic images. Each functional takes the same structure, which r²SCAN+rVV10 in our DFT code relaxed, mostly from a learned potential's proposal. Each element's binding energies are tied to one measured line, so the functionals' agreement on their size shows little, and it's their changes between members that test them. The runs have a frozen core, and on our test molecules r²SCAN's 2p shifts of Al, Si, P and S were on average 6 to 7% larger than all-electron PySCF's, by up to 0.6 eV, and some metals' were off by as large a share or more. A small shift whose initial- and final-state parts nearly cancel can be off by a larger one. A member with unlike atoms of an element gives the sort that its note names. Unless the quantity names an element, that atom can be of another element from one member to the next, as the one that binds comes first. Outside metals each face has its own zero, its vacuum level, so a change of binding energy between faces includes that of their potentials, and spectra wouldn't show it as it stands. Members can differ in their site and coverage, and their own records have the known errors."], "members": [{"member": "bare wurtzite ZnO(10-10)", "note": "1s of O in ClMoO2, bonded to Mo, and to Zn of the surface; its sort is unchecked against measurements", "r²SCAN": 535.55, "HSE06": 535.59, "PBEsol": 535.64}, {"member": "bare β-Ga₂O₃(010)", "note": "1s of O in ClMoO2, bonded to Mo, and to Ga of the surface; its sort is unchecked against measurements", "r²SCAN": 537.0, "HSE06": 537.04, "PBEsol": 537.06}, {"member": "bare bixbyite Y₂O₃(111)", "note": "1s of O in ClMoO2, bonded to Mo, and to Y of the surface; its own record has a doubt; its sort is unchecked against measurements. Its energy was slow to settle, probably as electrons drifted into a level that the hole pulls down, so every functional's value may include some or all of that transfer.", "HSE06": 534.96, "PBEsol": 534.98}, {"member": "bare bixbyite In₂O₃(111)", "note": "1s of O in ClMoO2, bonded to Mo, and to In of the surface; its sort is unchecked against measurements", "r²SCAN": 536.48, "HSE06": 536.51, "PBEsol": 536.51}]}, {"quantity": "shift from free MoO2Cl2's O bonded to Mo, in eV", "methods_and_checks": ["Plane-wave PAW DFT in VASP 6.6.1, as the difference of total energies with and without a core hole, corrected on a surface for the hole's periodic images. Each functional takes the same structure, which r²SCAN+rVV10 in our DFT code relaxed, mostly from a learned potential's proposal. Each element's binding energies are tied to one measured line, so the functionals' agreement on their size shows little, and it's their changes between members that test them. The runs have a frozen core, and on our test molecules r²SCAN's 2p shifts of Al, Si, P and S were on average 6 to 7% larger than all-electron PySCF's, by up to 0.6 eV, and some metals' were off by as large a share or more. A small shift whose initial- and final-state parts nearly cancel can be off by a larger one. A member with unlike atoms of an element gives the sort that its note names. Unless the quantity names an element, that atom can be of another element from one member to the next, as the one that binds comes first. Outside metals each face has its own zero, its vacuum level, so a change of binding energy between faces includes that of their potentials, and spectra wouldn't show it as it stands. Members can differ in their site and coverage, and their own records have the known errors."], "members": [{"member": "bare wurtzite ZnO(10-10)", "note": "1s of O in ClMoO2, bonded to Mo, and to Zn of the surface; counted from free MoO2Cl2's O bonded to Mo; its sort is unchecked against measurements", "r²SCAN": -2.84, "HSE06": -2.86, "PBEsol": -2.82}, {"member": "bare β-Ga₂O₃(010)", "note": "1s of O in ClMoO2, bonded to Mo, and to Ga of the surface; counted from free MoO2Cl2's O bonded to Mo; its sort is unchecked against measurements", "r²SCAN": -1.4, "HSE06": -1.41, "PBEsol": -1.41}, {"member": "bare bixbyite Y₂O₃(111)", "note": "1s of O in ClMoO2, bonded to Mo, and to Y of the surface; counted from free MoO2Cl2's O bonded to Mo; its own record has a doubt; its sort is unchecked against measurements. Its energy was slow to settle, probably as electrons drifted into a level that the hole pulls down, so every functional's value may include some or all of that transfer.", "r²SCAN": -3.52, "HSE06": -3.48, "PBEsol": -3.49}, {"member": "bare bixbyite In₂O₃(111)", "note": "1s of O in ClMoO2, bonded to Mo, and to In of the surface; counted from free MoO2Cl2's O bonded to Mo; its sort is unchecked against measurements", "r²SCAN": -1.92, "HSE06": -1.93, "PBEsol": -1.96}], "agreement": {"margin": 0.1, "all methods": {"on_each_member's_sign": {"agree": 4, "disagree": 0}, "on_each_pair's_order": {"agree": 6, "disagree": 0}}, "HSE06 against r²SCAN": {"on_each_member's_sign": {"agree": 4, "disagree": 0}, "on_each_pair's_order": {"agree": 6, "disagree": 0}, "mean_difference": 0.0, "mean_absolute_difference_as_percent_of_the_mean_size": 0.8, "mean_absolute_difference_in_changes_between_members_as_percent_of_their_mean_size": 2.5}, "PBEsol against r²SCAN": {"on_each_member's_sign": {"agree": 4, "disagree": 0}, "on_each_pair's_order": {"agree": 6, "disagree": 0}, "mean_difference": 0.0, "mean_absolute_difference_as_percent_of_the_mean_size": 1.0, "mean_absolute_difference_in_changes_between_members_as_percent_of_their_mean_size": 3.3}}}, {"quantity": "shift from the substrate's own line, of a surface atom that the species has changed, in eV", "methods_and_checks": ["Plane-wave PAW DFT in VASP 6.6.1, as the difference of total energies with and without a core hole, corrected on a surface for the hole's periodic images. Each functional takes the same structure, which r²SCAN+rVV10 in our DFT code relaxed, mostly from a learned potential's proposal. Each element's binding energies are tied to one measured line, so the functionals' agreement on their size shows little, and it's their changes between members that test them. The runs have a frozen core, and on our test molecules r²SCAN's 2p shifts of Al, Si, P and S were on average 6 to 7% larger than all-electron PySCF's, by up to 0.6 eV, and some metals' were off by as large a share or more. A small shift whose initial- and final-state parts nearly cancel can be off by a larger one. A member with unlike atoms of an element gives the sort that its note names. Unless the quantity names an element, that atom can be of another element from one member to the next, as the one that binds comes first. Outside metals each face has its own zero, its vacuum level, so a change of binding energy between faces includes that of their potentials, and spectra wouldn't show it as it stands. Members can differ in their site and coverage, and their own records have the known errors."], "members": [{"member": "bare wurtzite ZnO(10-10)", "note": "2p3/2 of surface Zn bonded to 3 O, and to O of the species; its sort is unchecked against measurements", "r²SCAN": 0.4, "HSE06": 0.42, "PBEsol": 0.4}, {"member": "bare β-Ga₂O₃(010)", "note": "2p3/2 of surface Ga bonded to 3 O, and to O of the species; its sort is unchecked against measurements", "r²SCAN": -0.14, "HSE06": -0.17, "PBEsol": -0.09}, {"member": "bare bixbyite Y₂O₃(111)", "note": "3d5/2 of surface Y bonded to 5 O, and to O of the species; its sort is unchecked against measurements", "r²SCAN": 0.46, "HSE06": 0.49, "PBEsol": 0.41}, {"member": "bare bixbyite In₂O₃(111)", "note": "3d5/2 of surface In bonded to 5 O, and to O of the species; its sort is unchecked against measurements", "r²SCAN": 0.12, "HSE06": 0.11, "PBEsol": 0.12}], "agreement": {"margin": 0.1, "all methods": {"on_each_member's_sign": {"agree": 3, "disagree": 0, "too_close_to_tell": 1}, "on_each_pair's_order": {"agree": 5, "disagree": 0, "too_close_to_tell": 1}}, "HSE06 against r²SCAN": {"on_each_member's_sign": {"agree": 4, "disagree": 0}, "on_each_pair's_order": {"agree": 5, "disagree": 0, "too_close_to_tell": 1}, "mean_difference": 0.0025, "mean_absolute_difference_as_percent_of_the_mean_size": 8.0, "mean_absolute_difference_in_changes_between_members_as_percent_of_their_mean_size": 10.1}, "PBEsol against r²SCAN": {"on_each_member's_sign": {"agree": 3, "disagree": 0, "too_close_to_tell": 1}, "on_each_pair's_order": {"agree": 5, "disagree": 0, "too_close_to_tell": 1}, "mean_difference": 0.0, "mean_absolute_difference_as_percent_of_the_mean_size": 8.9, "mean_absolute_difference_in_changes_between_members_as_percent_of_their_mean_size": 14.4}}}]}